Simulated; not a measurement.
{"formula": "Tl3Co2Br8", "space_group": "P-1", "property": "band gap", "method": {"name": "HSE06, without phonons or spin–orbit coupling", "program": "dft", "known_error": "In our tests HSE06 and r²SCAN disagreed on which magnets are half-metals, as on Co₂MnSi and Co₂FeSi, and we have no test of one spin's gap against measurement."}, "notes": ["HSE06 exaggerates a metal's splitting of the spins, and can make a half-metal of one that really has no such gap, or no moments.", "The calculation keeps the crystal's symmetry, so it could miss a gap that needs orbitals or charges to order, or atoms to pair.", "The remaining notes are on the crystal's structure and ground state.", "r²SCAN+U+rVV10 can choose the wrong magnetic order, or give one to a crystal that really has none.", "With a U, an order of the d orbitals can distort a crystal far more than it really does."], "caution": "The crystal's structure or ground state is in some doubt; see the notes after the results.", "structure": {"cell": {"a": 7.473, "b": 7.529, "c": 9.395, "alpha": 88.3, "beta": 67.79, "gamma": 60.59}, "sites": [["Tl", "1a", 0, 0, 0], ["Tl", "2i", 0.3375, 0.8807, 0.3906], ["Co", "2i", 0.2049, 0.3948, 0.2135], ["Br", "2i", 0.0024, 0.7609, 0.3009], ["Br", "2i", 0.04, 0.7406, 0.6969], ["Br", "2i", 0.3418, 0.3686, 0.936], ["Br", "2i", 0.49, 0.2137, 0.309]], "relaxed_in": "r²SCAN+U+rVV10 (U = 2.3 eV on Co)", "starting_structure": "a calculated one from the Alexandria database"}, "values": {"band_gap_eV": 0.0, "gap_of_one_spin_eV": 3.45, "sizes_of_the_largest_moments_within_atomic_spheres_μB": {"Co": 2.54}}, "ground_state": {"method": "r²SCAN+U+rVV10", "program": "dft", "energy_above_hull_meV_per_atom": 98, "band_gap_eV": 0.0, "band_gap_with_spin_orbit_eV": 0.0, "magnetic_order": "ferromagnetic", "kind_of_order_is_decided_in_this_method": false}, "notes_on_the_results": {"notes": ["It is a half-metal in HSE06: the minority spin has a gap of 3.45 eV, with the Fermi level about 0.2 eV above the gap's lower edge.", "In r²SCAN+U+rVV10 it isn't a half-metal.", "The remaining notes are on the crystal's structure and ground state.", "The crystal's relaxation began in space group C2/m with 13 atoms in the primitive cell, and didn't keep that symmetry.", "The magnetic order is undecided, since the lowest states are too close to rank with confidence.", "The ground state's Fermi level lies about 0.3 eV below a gap of about 2.4 eV, with 1 hole between them for every 13 atoms.", "The crystal comes out as a metal with its U, which suits insulators: a U favours moments, and an order of charges or orbitals that would open a gap can be missed."]}, "run_times": {"this_property": ["HSE06 single point with band energies, 2 runs (13 atoms, 48 k-points, bands at 11 k-points, spin-polarised): 53 to 91 s each on 32 vCPUs.", "PBEsol+U single point, 2 runs (13 atoms, 8 k-points, spin-polarised): 8 to 9 s each on 4 vCPUs (Intel Xeon).", "PBEsol+U search for the lowest filling of the orbitals (13 atoms, 8 k-points, spin-polarised, light settings): 62 s on 4 vCPUs (Intel Xeon).", "Together these used 82 vCPU-minutes."]}}